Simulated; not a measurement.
{"formula": "Sc(TeO3)F", "space_group": "Pnna", "property": "point defect", "of": {"defect": "F on O's site", "site": ["O", "8e", 0.0561, 0.5505, 0.5948]}, "method": {"name": "HSE06 supercell at one k-point, with the atoms held where r²SCAN left them after a search in PBEsol, and corrected for its size", "program": "VASP 6.6.1, with our DFT code for the band gap and the permittivities, and pydefect 0.10.1 for the correction"}, "notes": ["Only the nearest neighbours are listed, so longer bonds may be left out.", "The remaining notes are on the crystal's structure and ground state.", "The gap in r²SCAN is typically 20 to 30% too narrow, by our tests."], "caution": "Some of these results are doubtful; see the notes after them.", "values": {"host_band_gap_eV": 4.59, "stable_charges": [1, 0, -1], "transition_levels": [{"charges": "+1/0", "above_valence_band_eV": 3.27, "below_conduction_band_eV": 1.32}, {"charges": "0/-1", "above_valence_band_eV": 3.34, "below_conduction_band_eV": 1.25}]}, "structure": {"cell": {"a": 5.796, "b": 22.125, "c": 5.538}, "sites": [["Sc", "4c", 0.25, 0, 0.1776], ["Sc", "4d", 0.072, 0.25, 0.25], ["Te", "8e", 0.2067, 0.6076, 0.8046], ["O", "8e", 0.0455, 0.1606, 0.3508], ["O", "8e", 0.0561, 0.5505, 0.5948], ["O", "8e", 0.1367, 0.5608, 0.0749], ["F", "8e", 0.1849, 0.7315, 0.5019]], "relaxed_in": "r²SCAN", "starting_structure": "a measured one from the Crystallography Open Database"}, "ground_state": {"method": "r²SCAN", "program": "our DFT code", "energy_above_hull_meV_per_atom": 0, "magnetic_order": "none"}, "notes_on_the_results": {"notes": ["Charges from +1 to −1 were calculated, in a supercell of 192 atoms whose images lie 11.6 Å apart. There, at one mean-value k-point, away from Γ, VASP relaxed 13 defect structures with PBEsol, and then, with r²SCAN, the best at each charge that the defect held. A relaxation stops, often at its first step in the second functional, once it is predicted to gain under 4 meV more in the first or 8 meV in the second, and that gain is counted. One that runs out of steps may have up to 50 meV left. The size correction (after Kumagai and Oba) uses a static permittivity taken as 11.1 to 14.3 by axis. In our DFT code's perturbation theory with r²SCAN a polar vibration is too near zero in frequency to fix the permittivity, and that vibration is taken as real and very soft. Of three sites it is on the one that is lowest at a charge of +1, by 0.19 and 0.37 eV in PBEsol. Its other charges were started only there, and on another site its levels may differ.", "VASP then ran HSE06 on three of the defect's structures and on the perfect cell, with the atoms held. Those are the states that were stable in r²SCAN or might become so, and the hybrid hasn't tested any other charge. The valence-band top is the perfect cell's highest level, moved by r²SCAN's step from its k-point to the true top, and the gap of 4.6 eV is HSE06's by our DFT code. These values leave out spin–orbit coupling, which narrows the ground state's gap by 0.02 eV.", "As the Fermi level rises through the gap, the defect's charge goes from +1 to 0, then −1. (+1/0) lies 3.27 eV above the valence-band top and 1.32 eV below the conduction-band bottom. (0/−1) lies 3.34 eV above the valence-band top and 1.25 eV below the conduction-band bottom.", "Counting from the valence-band top, the study from r²SCAN's energies, in the same gap, has (+1/0) at 3.11 eV; (0/−1) at 3.26 eV.", "At a charge of +1, it has 2 Sc at 2.17 to 2.22 Å, 1 Te at 2.44 Å and 1 O at 2.51 Å, where O had 1 Te at 1.93 Å, 2 Sc at 2.15 to 2.19 Å and 1 O at 2.55 Å. At a charge of 0, with one unpaired electron and 64% of the atoms' spin on one Te, it has 2 Sc at 2.11 to 2.15 Å and 1 O at 2.48 Å, where O had 1 Te at 1.93 Å, 2 Sc at 2.15 to 2.19 Å and 1 O at 2.55 Å (of which 1 Te is now 2.59 Å away). At a charge of −1, it has 2 Sc at 2.12 Å and 1 O at 2.46 Å, where O had 1 Te at 1.93 Å, 2 Sc at 2.15 to 2.19 Å and 1 O at 2.55 Å (of which 1 Te is now 2.61 Å away).", "The charge 0 is stable by only 0.03 eV, which is within this method's error, so it may not be stable at all. HSE06 often makes so wide a gap too narrow, by a few tenths of an eV or, in the widest, by over 2 eV, so levels may lie further from one edge or both than is given, and one just inside the true gap may be missed."], "on_the_method": {"known_error": "This sort of defect wasn't checked systematically, but donors' levels deeper than 0.1 eV were 0.3 eV from measured ones on average, and anion vacancies' 0.5 eV."}}, "run_times": {"this_property": ["Our DFT code, r²SCAN single point (48 atoms, 18 k-points): 24 s on 4 vCPUs (Intel Xeon).", "Our DFT code, HSE06 single point with band energies (48 atoms, 12 k-points, bands at 1 k-point): 3.4 min on 32 vCPUs (Intel Xeon).", "Our DFT code, r²SCAN single point with band energies (48 atoms, 30 k-points, bands at 4 k-points): 24 s on 16 vCPUs (Intel Xeon).", "Our DFT code, r²SCAN DFPT Γ-point phonons, permittivity and Born charges with their ground state (48 atoms, 18 k-points, further k-points of its own for the field's response): 3.6 min on 16 vCPUs (AMD EPYC).", "pydefect, finite-size charge corrections, 14 runs: 2 to 4 s each on 4 vCPUs, summing to 38 s.", "Its runs, timed or not, include those on the perfect crystal, and the semilocal search for the defect's structures."]}}